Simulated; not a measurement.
{"formula": "SnGeO4", "space_group": "Cmmm", "property": "self-trapping of a carrier as a small polaron", "of": {"carrier": "electron"}, "method": {"name": "r²SCAN supercell at one k-point, searched from several distortions in PBEsol, with the carrier's self-interaction avoided by taking its energy from an orbital of the distorted, neutral cell and its forces from a run with a twentieth of it", "program": "VASP 6.6.1, with our DFT code for the permittivities", "known_error": "In 34 cases in oxides and halides, of which only three were free holes, it agreed with measurement on whether a carrier traps itself."}, "notes": ["A starting distortion around a single atom was calculated for Ge and Sn, and for no other element.", "The values leave out spin–orbit coupling.", "The remaining notes are on the crystal's structure and ground state.", "The gap of an oxide of Zn, Cd, In or tetravalent Sn in r²SCAN is often half the real one."], "structure": {"cell": {"a": 6.428, "b": 6.545, "c": 3.043}, "sites": [["Sn", "2a", 0, 0, 0], ["Ge", "2c", 0.5, 0, 0.5], ["O", "4h", 0.2084, 0, 0.5], ["O", "4i", 0, 0.3166, 0]], "relaxed_in": "r²SCAN", "starting_structure": "a calculated one from the Open Quantum Materials Database"}, "values": {"trapping_energy_eV": 0.0}, "ground_state": {"method": "r²SCAN", "program": "our DFT code", "energy_above_hull_meV_per_atom": 51, "magnetic_order": "none"}, "notes_on_the_results": {"notes": ["The supercell has 78 atoms, and its images lie 9.7 Å apart. In that cell, at one mean-value k-point, away from Γ, VASP relaxed three starting distortions with PBEsol, in which none bound the electron, and then the likeliest of them with r²SCAN. In r²SCAN, at that k-point, the undistorted cell's lowest empty orbital is 43% on O, 31% on Ge and 27% on Sn, counting only what lies within spheres about the atoms, which would miss much of it if it is s-like.", "No self-trapped electron was found. From the likeliest starting structure it spread too far to count as localised in both functionals, even when the forces that it exerts on the atoms were artificially increased. So the trapping energy is given as 0. A large polaron, wider than the cell, isn't ruled out."]}, "run_times": {"this_property": ["Our DFT code, r²SCAN single point (6 atoms, 128 k-points): 4 s on 4 vCPUs (Intel Xeon 6975P-C).", "Our DFT code, r²SCAN DFPT Γ-point phonons, permittivity and Born charges with their ground state (6 atoms, 216 k-points, further k-points of its own for the field's response): 48 s on 4 vCPUs (Intel Xeon 6975P-C).", "pydefect, finite-size charge corrections, 2 runs: 2 to 3 s each on 4 vCPUs."]}}